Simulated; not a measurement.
{"formula": "La2MnO2Se2", "space_group": "P-4m2", "property": "refractive index and optical absorption", "method": {"name": "r²SCAN by independent particles, moved to HSE06's gap, without excitons, local fields, phonons or spin–orbit coupling", "program": "dft", "known_error": "We have no test on magnets, and in our tests on 54 other crystals with direct gaps over 1.2 eV, it missed the refractive index measured below the gap by 3% on average."}, "notes": ["In a magnet one shift for all transitions is crude, and those within an ion's own shell, which colour many such crystals, are missing. r²SCAN misplaces the f levels of La, so the transitions from or to them are unreliable.", "The onsets share the error of HSE06's gap. In our tests on eight chalcogenides of divalent manganese, HSE06 missed the measured gap by 0.3 eV on average, and was about 1 eV too narrow in the one oxide.", "The remaining notes are on the crystal's structure and ground state.", "r²SCAN can choose the wrong magnetic order, or give one to a crystal that really has none."], "caution": "The crystal's structure or ground state is in some doubt; see the notes after the results.", "structure": {"cell": {"a": 4.052, "c": 9.099}, "sites": [["La", "2g", 0, 0.5, 0.3642], ["Mn", "1a", 0, 0, 0], ["O", "1c", 0.5, 0.5, 0.5], ["O", "1d", 0, 0, 0.5], ["Se", "2g", 0, 0.5, 0.831]], "relaxed_in": "r²SCAN", "starting_structure": "a guess, made by putting other elements into another crystal's structure, and relaxing or resizing it with learned potentials"}, "values": {"refractive_index_at_long_wavelengths": 2.34, "electronic_permittivity": 5.48, "refractive_index_at_589_nm": 2.46, "refractive_index_at_589_nm_by_polarisation": {"across c": 2.5, "along c": 2.39}, "birefringence_at_long_wavelengths": 0.079, "birefringence_at_589_nm": 0.107, "abbe_number": 14, "onset_of_direct_absorption_at_1_per_μm_eV": 3.4, "onset_above_band_gap_eV": 0.12, "onset_of_direct_absorption_at_10_per_μm_eV": 3.59, "direct_absorption_at_589_nm_per_μm": 0, "efficiency_of_an_ideal_solar_cell_0.5_μm_thick_by_direct_absorption_percent": 1.8}, "ground_state": {"method": "r²SCAN", "program": "dft", "energy_above_hull_meV_per_atom": 0, "magnetic_order": "antiferromagnetic"}, "notes_on_the_results": {"notes": ["Every transition is moved up by 0.84 eV, which makes the least direct gap 3.32 eV, as in HSE06. The band gap in HSE06 is 3.28 eV, and without phonons nothing is absorbed between the two.", "The transition across r²SCAN's least direct gap is weak: its Kane energy 2|p|²/m is 0.62 eV, as a mean over polarisations (0.92 across c and 0.00 along c). That is summed over the 2 transitions within about 0.03 eV of the lowest. The first transition at that point whose mean Kane energy is 1 eV or more lies 0.86 eV higher.", "Some polarisation reaches 1 per μm at 3.37 eV, and at 3.73 eV all of them do, a spread of 0.36 eV. By axis, it is first reached at 3.37 eV across c and 3.73 eV along c.", "Up to 10 eV, the mean ε₂, smoothed by 0.1 eV, has peaks of 5.7 at 4.2 eV, 6.9 at 5.4 eV and 6.8 at 8.1 eV.", "The remaining notes are on the crystal's structure and ground state.", "Without a U, the gap in r²SCAN of a compound with moments on an open d shell can be several times too narrow."]}, "run_times": {"this_property": ["HSE06 single point with band energies (14 atoms, 32 k-points, bands at 3 k-points, spin-polarised): 52 s on 16 vCPUs (AMD EPYC).", "r²SCAN single point with independent-particle optics (14 atoms, 147 k-points, 196 bands, k·p interpolation between the k-points, spin-polarised): 4.5 min on 4 vCPUs (AMD EPYC).", "r²SCAN single point with independent-particle optics (14 atoms, 147 k-points, 1 k-point for the optics, 82 empty bands, spin-polarised): 2.0 min on 4 vCPUs (AMD EPYC).", "Together these used 40 vCPU-minutes."]}}